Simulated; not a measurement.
{"property": "hyperfine couplings of a paramagnetic defect, as ESR and ENDOR would see them", "host": "4H-SiC", "formula": "SiC", "defect": "Cr on a site of Si", "symbol": "Cr_Si", "charge": -1, "spin_S": "3/2", "lies_on": "the quasi-cubic site of Si", "method": "Every coupling is calculated by DFT, and not measured, in the plane-wave PAW program VASP 6.6.1 (a patched build), with the tensors as in Szász, Hornos, Marsman and Gali (Phys. Rev. B 88, 075202). Each is under its method's name: the screened hybrid HSE06; DD-PBE0, an unscreened hybrid with a share of 1/ε∞ = 0.151 of exact exchange (with ε∞ from r²SCAN in our DFT code); the meta-GGA r²SCAN; or the GGA PBEsol. With less exact exchange a trapped carrier tends to spread further. The cell has 160 sites, on r²SCAN's lattice from our DFT code, with the Γ point alone, a cutoff of 400 eV and the PAW files C, Cr_pv and Si_GW. The starting structure and the spin came from an earlier search over sites, shapes and spins, in r²SCAN and HSE06 in our DFT code. HSE06 relaxed it at that spin, aiming at forces under 0.05 eV/Å. Each method was then made self-consistent at that one structure and spin, from HSE06's orbitals. To show the one k-point's error, which is probably smaller in the hybrids, PBEsol was also run on a 2×2×2 Monkhorst–Pack mesh. The contact term includes VASP's perturbative term for the core's polarisation at C and Cr, which VASP finds with a GGA's potential in every method. It leaves out the frozen core's polarisation at Si. No zero-field splitting is given, since this method can't give one for spins on heavier atoms or on separate anions. The calculation is scalar-relativistic, with no spin–orbit coupling, and so has no g shift and no orbital term. It has no vibrations either. Nuclear spins, moments and abundances are from EasySpin's table, after Stone (IAEA INDC(NDS)-0658 and 0650).", "lab_check": "For transition-metal guests' own nuclei, the method missed its check against 28 measured couplings: HSE06's median error in a coupling's size was 39%, with 8 within 30%. DD-PBE0's was 39%, r²SCAN's 51% and PBEsol's 48%. Even the 16 d³ and d⁵ ions of V to Fe, which have little orbital moment, were all too small in size in HSE06, by 30 to 57%. The 5 d⁷ and d⁸ ions of Co, Ni and Cu, whose orbital term is left out, were all too large, by 15 to 216%. For nuclei other than transition-metal guests' own, the method passed its check against 73 measured couplings of 45 centres: HSE06's median error in a coupling's size was 7%, with 65 within 30%. DD-PBE0's was 7%, r²SCAN's 10% and PBEsol's 19%. HSE06's median error in 16 measured quadrupole couplings' sizes was 8%, and 58 of 71 centres had the point group of their source's model. Signs weren't checked, and many of the measured values were read from abstracts or from others' tables. Another 8 measured centres have no finished calculation.", "known_error": "In tests in HSE06 on a few centres, the largest coupling of the atom with the most spin changed by up to 7% in a cell twice as large (5 centres, in SiC, AlN, Si₃N₄ and HfO₂), by up to 3% with a higher cutoff and finer grids (9 centres), and by under 1% when relaxed further (10). In the first two of those tests, weaker couplings changed by up to 11% and 6%. All of those were at the Γ point. For five more centres in smaller cells of InGaZnO₄, In₂O₃ and ZnO, three of them at a mean-value point, the higher cutoff and finer grids changed none by over 4%. In narrower gaps the spin reaches further, and the errors are larger: for Se⁺ in Si, in PBEsol, 512 sites on a mesh changed the nearest Si's coupling by about 20%, and a weaker one by over a factor of two. Each PAW file was tested on a few small radicals or free ions, against all-electron X2C in PySCF in the same functional, with the coupling's operator by our own code. Each isotope below has VASP's error in a for the worst test with s-like spin, and for the worst with pure p or d spin, whose a comes from polarisation alone, where there was such a test. Those errors are percentages of the all-electron HSE06 value, and a positive one lies on the side away from zero. With p or d spin, much of r²SCAN's and PBEsol's difference from HSE06 in a is this error in the core's treatment, so b and the atoms' spins compare the functionals more fairly. The field gradients weren't tested in that way. Quadrupole couplings of B, Zn, Ga, Ge and In may be somewhat off. Searching 47 defects again, with three times the random moves, found a state that was over 0.1 eV lower at 5 of their 154 stable charges (3%), all in oxides.", "definitions": "Couplings are for H = S·A·I, with the state's whole spin S, and include the sign of the isotope's magnetic moment. The isotropic part a is the contact term. The axial part b is half of the dipolar principal value of largest size, so an axial tensor has a + 2b along its axis and a − b across it. At g = 2, 28.0 MHz splits a line by 1 mT. Vzz is the electric field gradient's principal value of largest size, and η is |Vxx − Vyy|/|Vzz|. In the methods other than HSE06, b and Vzz are from the principal values whose axes lie nearest to HSE06's. An atom's spin is the net spin, in electrons, of all the space that is nearer to it than to any other atom, so a vacancy's is shared among its neighbours. The parts by angular momentum are those within its PAW sphere, which misses much of a diffuse orbital and can take in some of a neighbour's. Places are in Å from the defect's middle. They and the axes are in the Cartesian frame of the primitive cell below. A small v is a vacancy.", "notes": ["Spin lies in the d shell of Cr. Except in high-spin d⁵ and octahedral d³, the missing orbital term can change its couplings by up to a factor of three, or even their sign."], "structure_in_HSE06": {"in_words": "One Cr lies on a 4-fold site of Si, with 4 C at 2.00 to 2.03 Å.", "atoms_as_element_x_y_z_spin": ["Cr 0.00 0.00 0.00 2.84", "C 1.67 -0.92 -0.60 -0.03", "C 0.04 1.91 -0.60 -0.03", "C 0.01 0.00 2.02 -0.03", "C -1.67 -0.97 -0.60 0.01"]}, "spin_on_all_atoms_by_element": {"HSE06": {"C": -0.05, "Cr": 2.84, "Si": 0.21}, "DD-PBE0": {"C": 0.01, "Cr": 2.75, "Si": 0.24}, "r²SCAN": {"C": 0.03, "Cr": 2.71, "Si": 0.27}, "PBEsol": {"C": 0.12, "Cr": 2.53, "Si": 0.35}, "PBEsol on the mesh": {"C": 0.13, "Cr": 2.54, "Si": 0.33}}, "isotopes": {"⁵³Cr": {"I": "3/2", "γ/2π_MHz/T": -2.411, "Q_barn": -0.15, "natural_abundance_percent": 9.501, "tests_on_radicals": {"with pure d spin": {"all_electron_a_in_HSE06_MHz": 62.9, "VASP's_error_percent": {"HSE06": 1, "r²SCAN": 27, "PBEsol": 7}}}}, "¹³C": {"I": "1/2", "γ/2π_MHz/T": 10.708, "natural_abundance_percent": 1.07, "tests_on_radicals": {"with s-like spin": {"all_electron_a_in_HSE06_MHz": 288, "VASP's_error_percent": {"HSE06": 1, "r²SCAN": 9, "PBEsol": 5}}, "with pure p spin": {"all_electron_a_in_HSE06_MHz": 83.2, "VASP's_error_percent": {"HSE06": 5, "r²SCAN": 40, "PBEsol": 19}}, "VASP's_error_in_b_in_HSE06_percent": 3}}, "²⁹Si": {"I": "1/2", "γ/2π_MHz/T": -8.465, "natural_abundance_percent": 4.6832, "tests_on_radicals": {"with s-like spin": {"all_electron_a_in_HSE06_MHz": -416, "VASP's_error_percent": {"HSE06": 1, "r²SCAN": -5, "PBEsol": 2}}, "with pure p spin": {"all_electron_a_in_HSE06_MHz": -145, "VASP's_error_percent": {"HSE06": 3, "r²SCAN": -15, "PBEsol": 8}}, "VASP's_error_in_b_in_HSE06_percent": -1}}}, "about_the_shells": "No symmetry was imposed on the runs. The approximate point group has those of the crystal's operations that keep the nearby atoms within 0.07 Å (0.2 Å in a flexible network, if its bonds match), and the main spins and their couplings within 15%, in HSE06 or on a mesh if one was run. Spins and tensors are averaged over it, since the supercell and its k-point often have less symmetry than the defect. Where they split like nuclei by more than that, the group found is too low. A shell is the nuclei of one element that lie about as far from the defect's middle and whose principal values match within about 5% of the largest, by symmetry or by chance. Its values are their mean, and its place, neighbours and axis are those of one of them. Only the defect's own atoms, those with the most spin and the most strongly coupled are given, and none that lies nearly as close to the defect's image in the next cell. The values are for one frozen structure, whose spin can be gathered on fewer atoms than ESR finds. A real centre that hops or tunnels between like distortions shows their average, and one on another of the host's sites may differ.", "approximate_point_group": "Cs", "shells": [{"nucleus": "⁵³Cr", "count": 1, "role": "the defect's own and the one with the most spin in HSE06", "place_Å": "0.00 0.00 0.00", "neighbours": "4 C at 2.00 to 2.03 Å", "spin_on_each_atom": {"HSE06": 2.843, "DD-PBE0": 2.75, "r²SCAN": 2.706, "PBEsol": 2.529, "PBEsol on the mesh": 2.539}, "spin_in_its_sphere_in_HSE06": {"s": 0.029, "p": 0.032, "d": 2.719}, "isotropic_a_MHz": {"HSE06": 16.3, "DD-PBE0": 15.5, "r²SCAN": 9.22, "PBEsol": 14.8, "PBEsol on the mesh": 14.8}, "core's_part_of_a_in_HSE06_MHz": 51.3, "axial_b_MHz": {"HSE06": -4.74, "DD-PBE0": -4.41, "r²SCAN": -4.16, "PBEsol": -3.49, "PBEsol on the mesh": -3.2}, "principal_values_in_HSE06_MHz": [23.5, 18.6, 6.82], "axis_of_b_in_HSE06": "0.80 0.46 0.37", "quadrupole_coupling_eQVzz/h_MHz": {"HSE06": 31.5, "DD-PBE0": 29.6, "r²SCAN": 28.9, "PBEsol": 24.4, "PBEsol on the mesh": 23.6}, "η_in_HSE06": 0.57}, {"nucleus": "¹³C", "count": 1, "place_Å": "0.01 0.00 2.02", "from_the_nearest_atom_with_the_most_spin_Å": 2.02, "neighbours": "3 Si at 1.85 to 1.86 Å and 1 Cr at 2.02 Å", "spin_on_each_atom": {"HSE06": -0.033, "DD-PBE0": -0.024, "r²SCAN": -0.02, "PBEsol": -0.006, "PBEsol on the mesh": -0.006}, "spin_in_its_sphere_in_HSE06": {"s": -0.008, "p": -0.04}, "isotropic_a_MHz": {"HSE06": -17.2, "DD-PBE0": -15.7, "r²SCAN": -14.2, "PBEsol": -13.6, "PBEsol on the mesh": -13.7}, "core's_part_of_a_in_HSE06_MHz": 2.4, "axial_b_MHz": {"HSE06": 0.62, "DD-PBE0": 0.59, "r²SCAN": 0.58, "PBEsol": 0.55, "PBEsol on the mesh": 0.51}, "principal_values_in_HSE06_MHz": [-18.4, -17.3, -16.0]}, {"nucleus": "²⁹Si", "count": 4, "place_Å": "1.56 -2.65 0.05", "from_the_nearest_atom_with_the_most_spin_Å": 3.08, "neighbours": "4 C at 1.85 to 1.89 Å", "spin_on_each_atom": {"HSE06": 0.019, "DD-PBE0": 0.022, "r²SCAN": 0.023, "PBEsol": 0.027, "PBEsol on the mesh": 0.026}, "spin_in_its_sphere_in_HSE06": {"s": 0.005, "p": 0.006}, "isotropic_a_MHz": {"HSE06": -15.3, "DD-PBE0": -16.4, "r²SCAN": -17.7, "PBEsol": -18.7, "PBEsol on the mesh": -16.4}, "axial_b_MHz": {"HSE06": -0.77, "DD-PBE0": -0.75, "r²SCAN": -0.76, "PBEsol": -0.7, "PBEsol on the mesh": -0.75}, "principal_values_in_HSE06_MHz": [-16.9, -14.7, -14.3], "axis_of_b_in_HSE06": "-0.19 0.93 -0.32"}, {"nucleus": "¹³C", "count": 2, "place_Å": "1.67 -0.92 -0.60", "from_the_nearest_atom_with_the_most_spin_Å": 2.0, "neighbours": "3 Si at 1.83 to 1.86 Å and 1 Cr at 2.00 Å", "spin_on_each_atom": {"HSE06": -0.031, "DD-PBE0": -0.021, "r²SCAN": -0.018, "PBEsol": 0.0, "PBEsol on the mesh": 0.001}, "spin_in_its_sphere_in_HSE06": {"s": -0.007, "p": -0.04}, "isotropic_a_MHz": {"HSE06": -14.6, "DD-PBE0": -13.3, "r²SCAN": -12.1, "PBEsol": -11.2, "PBEsol on the mesh": -11.2}, "core's_part_of_a_in_HSE06_MHz": 2.43, "axial_b_MHz": {"HSE06": -1.19, "DD-PBE0": -1.1, "r²SCAN": -1.1, "PBEsol": -0.9, "PBEsol on the mesh": -0.78}, "principal_values_in_HSE06_MHz": [-17.0, -14.5, -12.2]}, {"nucleus": "²⁹Si", "count": 1, "place_Å": "1.55 0.89 2.57", "from_the_nearest_atom_with_the_most_spin_Å": 3.13, "neighbours": "4 C at 1.86 to 1.91 Å", "spin_on_each_atom": {"HSE06": 0.02, "DD-PBE0": 0.023, "r²SCAN": 0.025, "PBEsol": 0.028, "PBEsol on the mesh": 0.029}, "spin_in_its_sphere_in_HSE06": {"s": 0.004, "p": 0.006, "d": 0.002}, "isotropic_a_MHz": {"HSE06": -13.6, "DD-PBE0": -13.7, "r²SCAN": -14.5, "PBEsol": -13.4, "PBEsol on the mesh": -14.2}, "axial_b_MHz": {"HSE06": -0.81, "DD-PBE0": -0.79, "r²SCAN": -0.77, "PBEsol": -0.75, "PBEsol on the mesh": -0.7}, "principal_values_in_HSE06_MHz": [-15.3, -13.0, -12.6], "axis_of_b_in_HSE06": "0.81 0.47 0.36"}, {"nucleus": "¹³C", "count": 1, "place_Å": "-1.67 -0.97 -0.60", "from_the_nearest_atom_with_the_most_spin_Å": 2.03, "neighbours": "3 Si at 1.82 to 1.85 Å and 1 Cr at 2.03 Å", "spin_on_each_atom": {"HSE06": 0.006, "DD-PBE0": 0.013, "r²SCAN": 0.018, "PBEsol": 0.026, "PBEsol on the mesh": 0.027}, "spin_in_its_sphere_in_HSE06": {"s": -0.005, "p": -0.02}, "isotropic_a_MHz": {"HSE06": -10.1, "DD-PBE0": -9.89, "r²SCAN": -8.7, "PBEsol": -9.1, "PBEsol on the mesh": -8.73}, "core's_part_of_a_in_HSE06_MHz": 1.07, "axial_b_MHz": {"HSE06": 1.42, "DD-PBE0": 1.44, "r²SCAN": 1.61, "PBEsol": 1.42, "PBEsol on the mesh": 1.41}, "principal_values_in_HSE06_MHz": [-11.6, -11.4, -7.27], "axis_of_b_in_HSE06": "0.87 0.50 -0.04"}, {"nucleus": "²⁹Si", "count": 2, "place_Å": "0.01 -1.76 2.58", "from_the_nearest_atom_with_the_most_spin_Å": 3.12, "neighbours": "4 C at 1.85 to 1.91 Å", "spin_on_each_atom": {"HSE06": 0.012, "DD-PBE0": 0.015, "r²SCAN": 0.016, "PBEsol": 0.021, "PBEsol on the mesh": 0.021}, "spin_in_its_sphere_in_HSE06": {"s": 0.003, "p": 0.005}, "isotropic_a_MHz": {"HSE06": -9.97, "DD-PBE0": -10.2, "r²SCAN": -11.5, "PBEsol": -10.9, "PBEsol on the mesh": -11.8}, "axial_b_MHz": {"HSE06": -0.72, "DD-PBE0": -0.69, "r²SCAN": -0.69, "PBEsol": -0.63, "PBEsol on the mesh": -0.64}, "principal_values_in_HSE06_MHz": [-11.4, -9.39, -9.11], "axis_of_b_in_HSE06": "-0.10 0.83 -0.55"}, {"nucleus": "²⁹Si", "count": 2, "place_Å": "1.58 -0.89 -2.46", "from_the_nearest_atom_with_the_most_spin_Å": 3.05, "neighbours": "4 C at 1.86 to 1.90 Å", "spin_on_each_atom": {"HSE06": 0.005, "DD-PBE0": 0.006, "r²SCAN": 0.007, "PBEsol": 0.009, "PBEsol on the mesh": 0.009}, "spin_in_its_sphere_in_HSE06": {"s": 0.003, "p": 0.004, "d": -0.001}, "isotropic_a_MHz": {"HSE06": -9.23, "DD-PBE0": -9.76, "r²SCAN": -11.1, "PBEsol": -11.1, "PBEsol on the mesh": -11.3}, "axial_b_MHz": {"HSE06": -0.86, "DD-PBE0": -0.84, "r²SCAN": -0.86, "PBEsol": -0.79, "PBEsol on the mesh": -0.81}, "principal_values_in_HSE06_MHz": [-11.0, -8.39, -8.34], "axis_of_b_in_HSE06": "-0.37 0.20 0.91"}], "agreement_between_methods": {"about": "Each is against HSE06. The overlap is 1 − Σ|s − s′|/Σ(|s| + |s′|) over all atoms, and is 1 where their spins are the same. The counts and the mean are over the shells above that have a principal value of 5 MHz or more in HSE06, and the mean is of the changes' sizes, in the principal value whose axis lies nearest to that of HSE06's largest.", "DD-PBE0": {"overlap_of_the_atoms'_spins": 0.97, "shells_with_the_same_sign_of_a": "8 of 8", "same_strongest_shell": true, "mean_change_in_the_largest_principal_value_percent": 5}, "r²SCAN": {"overlap_of_the_atoms'_spins": 0.96, "shells_with_the_same_sign_of_a": "8 of 8", "same_strongest_shell": false, "mean_change_in_the_largest_principal_value_percent": 16}, "PBEsol": {"overlap_of_the_atoms'_spins": 0.9, "shells_with_the_same_sign_of_a": "8 of 8", "same_strongest_shell": false, "mean_change_in_the_largest_principal_value_percent": 14}}, "host_crystal": {"space_group": "P6_3mc", "primitive_cell_Å": ["3.0779 0.0000 0.0000", "-1.5390 2.6655 0.0000", "0.0000 0.0000 10.0772"], "supercell_matrix": [[0, 4, 0], [2, -1, -1], [-5, -2, 0]], "nearest_image_Å": 12.3}, "run_times": ["a rough start in PBEsol or PBEsol+U, an HSE06 relaxation, and the couplings in HSE06 and then in the three other methods, and in PBEsol on a mesh, in VASP (160 atoms): 2,332 s on 16 vCPUs (Intel Xeon)."]}